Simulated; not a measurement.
{"formula": "MgMnSnO4", "space_group": "Imma", "property": "refractive index and optical absorption", "method": {"name": "r²SCAN+U by independent particles, moved to HSE06's gap, without excitons, local fields, phonons or spin–orbit coupling", "program": "dft", "known_error": "We have no test on magnets, and in our tests on 54 other crystals with direct gaps over 1.2 eV, it missed the refractive index measured below the gap by 3% on average."}, "notes": ["The onsets share the error of HSE06's gap. In our tests on eight chalcogenides of divalent manganese, HSE06 missed the measured gap by 0.3 eV on average, and was about 1 eV too narrow in the one oxide.", "The remaining notes are on the crystal's structure and ground state.", "In our tests on oxides of divalent Mn or Ni, the gap in r²SCAN with a U was mostly too narrow, by up to 1.8 eV.", "r²SCAN+U can choose the wrong magnetic order, or give one to a crystal that really has none."], "caution": "Some of these results are doubtful; see the notes after them.", "structure": {"cell": {"a": 6.102, "b": 6.289, "c": 8.867}, "sites": [["Mg", "4e", 0, 0.25, 0.6399], ["Mn", "4c", 0.25, 0.25, 0.25], ["Sn", "4a", 0, 0, 0], ["O", "8h", 0, 0.0076, 0.2293], ["O", "8i", 0.2318, 0.25, 0.9987]], "relaxed_in": "r²SCAN+U (U = 1.7 eV on Mn)", "starting_structure": "a calculated one from the Alexandria database"}, "values": {"refractive_index_at_long_wavelengths": 1.86, "electronic_permittivity": 3.47, "refractive_index_at_589_nm": 1.9, "refractive_index_at_589_nm_by_polarisation": {"along a": 1.88, "along b": 1.92, "along c": 1.91}, "birefringence_at_long_wavelengths": 0.032, "birefringence_at_589_nm": 0.034, "abbe_number": null, "onset_of_direct_absorption_at_1_per_μm_eV": 3.45, "onset_above_band_gap_eV": 1.8, "onset_of_direct_absorption_at_10_per_μm_eV": 5.12, "direct_absorption_at_589_nm_per_μm": 0.18, "efficiency_of_an_ideal_solar_cell_0.5_μm_thick_by_direct_absorption_percent": 5.9}, "ground_state": {"method": "r²SCAN+U", "program": "dft", "energy_above_hull_meV_per_atom": 56, "magnetic_order": "antiferromagnetic"}, "notes_on_the_results": {"notes": ["Every transition is moved up by 0.91 eV, which makes the least direct gap 1.65 eV, as in HSE06. That is also its band gap.", "The transition across r²SCAN+U's least direct gap is forbidden or nearly so: its Kane energy 2|p|²/m is under 0.01 eV. The first transition at that point whose mean Kane energy is 1 eV or more lies 2.62 eV higher.", "Direct absorption that is under 1 per μm, but can still matter in a thick piece, begins at the least direct gap of 1.65 eV.", "Some polarisation reaches 1 per μm at 3.36 eV, and at 3.53 eV all of them do, a spread of 0.17 eV. By axis, it is first reached at 3.53 eV along a, 3.36 eV along b and 3.49 eV along c.", "Light of 589 nm lies above the direct gap, so the index there is the real part of a complex one, which we haven't tested and which can change fast with the wavelength. The mean index rises by 0.0243 from 656 to 486 nm, for an Abbe number of 37.3, which doesn't count, since the crystal absorbs at or near those wavelengths.", "Sunlight (AM1.5G) offers 24.1 mA/cm² above the band gap of 1.65 eV, of which a film 500 nm thick on a mirror, with no reflection at its front, absorbs 4.9. With only the radiative loss of a perfect absorber with that gap, a film's efficiency would be 5.9%. That is as uncertain as the absorption near the edge.", "The shift exceeds the gap that it corrects, so the strength of the absorption near the edge is uncertain. Where that absorption is strong, the index is uncertain too, even at long wavelengths. In a magnet one shift for all transitions is crude, and those within an ion's own shell, which colour many such crystals, are missing.", "The remaining notes are on the crystal's structure and ground state.", "The crystal lies 56 meV per atom above another structure of this formula, one built by analogy with a form of MgZnSnO₄, in space group Imma too but with its atoms arranged differently."]}, "run_times": {"this_property": ["HSE06 single point with band energies (28 atoms, 24 k-points, bands at 2 k-points, spin-polarised): 76 s on 16 vCPUs (AMD EPYC).", "r²SCAN+U single point with independent-particle optics, 2 runs (28 atoms, 108 k-points, spin-polarised): 71 s (1 k-point for the optics, 55 empty bands) and 21 min (97 empty bands) on 16 vCPUs (AMD EPYC).", "Together these used 6.3 vCPU-hours."]}}